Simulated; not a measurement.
{"formula": "BaYCuTeSe2", "space_group": "Cmcm", "property": "electric field gradients and quadrupole couplings", "method": {"name": "r²SCAN+rVV10", "program": "dft", "known_error": "In our tests on 74 crystals, 83 quadrupole couplings of various elements lay typically 10% from the measured ones, and within 25% four times in five, though small ones can be far off."}, "notes": ["The gradients are for atoms at rest. Vzz is the tensor's principal value of largest size. A coupling is the size of eQVzz/h, for the isotope's tabulated quadrupole moment Q (Stone, IAEA, INDC(NDS)-0833, 2021).", "Spin–orbit coupling is left out, which can move the gradients at and beside Te. In our tests it moved some heavy elements' by next to nothing, and Bi's in Bi₂Se₃ by over half.", "The remaining notes are on the crystal's structure and ground state.", "r²SCAN+rVV10 puts Cu's and Ag's filled d levels too high, so such a compound's gap is typically 0.6 to 1.1 eV too narrow, and can close."], "caution": "Some of these results are doubtful; see the notes after them.", "values": {"sites": {"Ba": {"Vzz_1e21_V_per_m2": 3.33, "asymmetry": 0.88, "isotope": "137Ba", "quadrupole_coupling_size_MHz": 19.0, "highest_NQR_line_MHz": 10.7}, "Y": {"Vzz_1e21_V_per_m2": -1.41, "asymmetry": 0.55}, "Cu": {"Vzz_1e21_V_per_m2": 1.35, "asymmetry": 0.6, "Vzz_axis": "along a", "isotope": "63Cu", "quadrupole_coupling_size_MHz": 7.16, "highest_NQR_line_MHz": 3.79}, "Te": {"Vzz_1e21_V_per_m2": -10.0, "asymmetry": 0.29}, "Se": {"Vzz_1e21_V_per_m2": 9.18, "asymmetry": 0.26}}}, "structure": {"cell": {"a": 4.211, "b": 14.361, "c": 11.127}, "sites": [["Ba", "4c", 0, 0.2317, 0.25], ["Y", "4a", 0, 0, 0], ["Cu", "4c", 0, 0.5294, 0.25], ["Te", "4c", 0, 0.9194, 0.25], ["Se", "8f", 0, 0.3729, 0.5679]], "relaxed_in": "r²SCAN+rVV10", "starting_structure": "a calculated one from the Open Quantum Materials Database"}, "ground_state": {"method": "r²SCAN+rVV10", "program": "dft", "energy_above_hull_meV_per_atom": 33, "magnetic_order": "none"}, "notes_on_the_results": {"notes": ["By Löwdin's projections, Cu's d orbitals hold 9.81 electrons, and dxy + dx²−y² − (dxz + dyz)/2 − dz² is −0.01, with z along the axis of Vzz. These counts move charge from anions to cations, so they compare only between sites with like neighbours, and to about 0.03 electron. A positive imbalance makes Vzz more positive, but uneven p orbitals, which aren't counted, often outweigh it.", "Where the asymmetry is near 1, Vzz's sign and axis say little."]}, "run_times": {"this_property": ["r²SCAN+rVV10 single point with electric field gradients (12 atoms, 108 k-points): 42 s on 4 vCPUs (AMD EPYC).", "r²SCAN+rVV10 single point (12 atoms, 108 k-points): 47 s on 4 vCPUs (AMD EPYC).", "Together these used 5.9 vCPU-minutes."]}}